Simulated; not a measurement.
{"formula": "Li3Cu4CrO8", "space_group": "C2/m", "property": "magnetic ground state among collinear orders", "method": {"name": "r²SCAN+U (U = 1 eV on Cr)", "program": "dft", "known_error": "On oxides and halides with a U in our tests, it told rightly whether a magnet has a net moment or is an antiferromagnet in 158 of 184, missed measured ordered moments by 0.3 μB on average, and gave an order to 10 of 11 that really have none. Its competing phases and elements may have used any of our builds. Put on one zero, their energies agreed within 0.13 meV per atom in nine of ten, but about one magnetic run in fifty ended in another state."}, "notes": ["The moments are spins alone, and a site's is that within a sphere whose radius is about 0.4 of its atom's shortest bond.", "A label such as Cu1 counts that element's sites, in the structure's order.", "r²SCAN binds monovalent Cu in oxides too weakly against divalent Cu and the metal, by about 0.1 eV for each Cu atom in our test against measurement. So it makes Cu₂O unstable against CuO and Cu, though the real one is stable."], "caution": "Some of these results are doubtful; see the notes after them.", "structure": {"cell": {"a": 10.75, "b": 5.608, "c": 5.555, "beta": 119.31}, "sites": [["Li", "2a", 0, 0, 0], ["Li", "4f", 0.25, 0.25, 0.5], ["Cu", "2b", 0, 0.5, 0], ["Cu", "2c", 0, 0, 0.5], ["Cu", "4e", 0.25, 0.25, 0], ["Cr", "2d", 0, 0.5, 0.5], ["O", "4i", 0.2062, 0, 0.7401], ["O", "4i", 0.289, 0, 0.2571], ["O", "8j", 0.0265, 0.2644, 0.2669]], "relaxed_in": "r²SCAN+U (U = 1 eV on Cr)", "starting_structure": "a calculated one from the Alexandria database"}, "values": {"magnetic_order": "antiferromagnetic", "kind_of_order_is_decided_in_this_method": false, "net_moment_μB_per_formula_unit": 0.0, "site_moments_μB": {"Cu1": [0.24, -0.24], "Cu2": [0.63, -0.63], "Cu3": [0.34, -0.34], "Cr": [2.28, -2.28], "O1": [0.15, -0.15, 0.03, -0.03], "O2": [0.12, -0.12, 0.0]}, "list_of_orders": [{"order": "spins opposed in all of the Cr–Cu2 pairs at 2.80 Å, none of the Cu3–Cu3 pairs at 2.80 Å, all of the Cu2–Cu3 pairs at 3.09 Å and all of the Cr–Cu2 pairs at 5.38 Å", "energy_meV_per_magnetic_atom": -4.1}, {"order": "the ground state's order (spins opposed in all of the Cr–Cu2 pairs at 2.80 Å, none of the Cu3–Cu3 pairs at 2.80 Å, half of the Cu2–Cu3 pairs at 3.09 Å and none of the Cr–Cu2 pairs at 5.38 Å)", "energy_meV_per_magnetic_atom": -2.1}, {"order": "parallel spins", "energy_meV_per_magnetic_atom": 0}]}, "ground_state": {"method": "r²SCAN+U", "program": "dft", "energy_above_hull_meV_per_atom": 59}, "notes_on_the_results": {"notes": ["By their coarse meshes of k-points, the list's energies can be several meV off.", "The magnetic order is undecided, since the lowest states are too close to rank with confidence. One of them has a net moment of 3.0 μB per formula unit, and the values are for another. Spins are opposed in all of the Cr–Cu2 pairs at 2.80 Å and in none of the Cu3–Cu3 pairs at 2.80 Å. The pairs that O bridges at over 140° are Cu–O–Cu at 3.95 Å (166°), all opposed.", "This is the lowest state found from 30 collinear starts. The list's distances and energies, per magnetic atom, are from rougher runs with fewer k-points, on the structure relaxed from parallel spins. With the two compared states relaxed and with the full k-points, this state lies 5.9 meV per magnetic atom below parallel spins. The order that is lowest in the list ends 1.1 meV per magnetic atom above this one. The list leaves out further states, from +0.5 up. The atoms that count as magnetic here are 3/4 of the Cu and all of the Cr.", "The electrons with a U may settle in several states, and this is the lowest that a search found in this cell.", "The crystal comes out as a metal with its U, which suits insulators: a U favours moments, and an order of charges or orbitals that would open a gap can be missed."]}}